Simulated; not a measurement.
{"formula": "Ca2Ga2GeO7", "space_group": "P2_1", "property": "band gap", "method": {"name": "HSE06, without phonons or spin–orbit coupling, but for the values that name the coupling", "program": "dft"}, "notes": ["Coordinates of k are in the reciprocal axes of the conventional cell."], "values": {"band_gap_eV": 4.99, "gap_type": "indirect", "valence_top_at": "zone-boundary point k = (0.5, 0, 0)", "conduction_bottom_at": "Γ", "least_direct_gap_eV": 5.09, "least_direct_gap_at": "Γ", "band_gap_with_spin_orbit_eV": 4.99}, "structure": {"cell": {"a": 5.183, "b": 7.878, "c": 7.905, "beta": 91.38}, "sites": [["Ca", "2a", 0.004, 0, 0.3942], ["Ca", "2a", 0.0259, 0.317, 0.0704], ["Ga", "2a", 0.4695, 0.5233, 0.8966], ["Ga", "2a", 0.497, 0.6673, 0.2558], ["Ge", "2a", 0.4519, 0.812, 0.6072], ["O", "2a", 0.1869, 0.024, 0.1109], ["O", "2a", 0.2168, 0.3074, 0.3912], ["O", "2a", 0.2901, 0.3332, 0.8206], ["O", "2a", 0.2979, 0.5661, 0.0931], ["O", "2a", 0.2815, 0.7479, 0.4204], ["O", "2a", 0.2994, 0.0097, 0.6331], ["O", "2a", 0.3025, 0.6859, 0.7609]], "relaxed_in": "r²SCAN", "starting_structure": "a calculated one from the Materials Project"}, "ground_state": {"method": "r²SCAN", "program": "dft", "energy_above_hull_meV_per_atom": 23, "band_gap_eV": 3.9, "magnetic_order": "none"}, "notes_on_the_results": {"notes": ["Spin–orbit coupling doesn't change the gap in r²SCAN on this structure, and so is taken not to change HSE06's."], "on_the_method": {"known_error": "In our tests on crystals other than halides to which it gave 4 to 6 eV, HSE06 missed 14 measured band gaps by 0.4 eV on average, nearly always too narrow, and 28 edges of absorption by as much, either way."}}, "run_times": {"this_property": ["HSE06 single point with band energies (24 atoms, 16 k-points, bands at 4 k-points): 46 s on 16 vCPUs (AMD EPYC).", "r²SCAN+SOC single point with band energies (24 atoms, 36 k-points, with a search for the band edges over many further k-points): 2.2 min on 16 vCPUs (AMD EPYC).", "Together these used 48 vCPU-minutes.", "Of these, the runs added for a study of the band edges with spin–orbit coupling (methods run: r²SCAN+SOC) used 36 vCPU-minutes.", "A calculation may also rest on runs that weren't added for it."]}}